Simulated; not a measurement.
{"molecule": "Mo(cod)(CO)3", "what": "How tricarbonyl(1,5-cyclooctadiene)molybdenum ionises, takes up an electron and breaks into ions, in the gas", "formula": "C11H12MoO3", "ligands": {"cod": "1,5-cyclooctadiene", "CO": "carbonyl"}, "about": "Each species is calculated as one molecule in vacuum, in its lowest form found. Molecules are chosen to fill series, and some have never been made.", "series": ["The ions of Mo(CO)3L (L neutral), in the gas", "The ions of Mo(cod)(CO)ₙ, in the gas", "Ions by the loss of L from Mo(CO)3L (L neutral), in the gas", "Ions by the loss of cod from Mo(cod)(CO)ₙ, in the gas", "Ions by the loss of CO from Mo(CO)3L (L neutral), in the gas", "Ions by the loss of CO from Mo(cod)(CO)ₙ, in the gas"], "method": {"program": "PySCF 2.15.1, with density fitting. Our own code converges most of its orbitals, by direct minimisation, moves the atoms, and does some of its sums in a faster order.", "structures": "Relaxed in ωB97X-D3(BJ) and def2-TZVP (def2-SVP on C and H past 12 atoms), with core potentials beyond Kr, and with diffuse s and p functions for an anion. Differences of its forces gave the harmonic vibrations. Hirshfeld's charges and spins rest on spherical, spin-restricted Hartree–Fock atoms in their ground configurations, with fractional fillings.", "search": "A neutral's shapes, conformers and spins were searched with the learned potential OrbMol-v2, and then with DFT. Each ion was relaxed in its likely spins, first in def2-SVP, from the neutral's structure, from forms that the potential proposed and, with up to 8 atoms, from stretched and bent ones. It's the lowest form that any start reached, even if its bonds changed. Other isomers weren't searched for, and may lie lower. For Mo(cod)(CO)3⁺, a low form with other bonds that the search had passed over was then tried in ωB97M-V. Whatever its spin, such a further form is given only if, with the shared terms, it's over 0.05 eV below the first in ωB97M-V, and below it in another functional too.", "energies": "Differences of single points on those structures, with all electrons and scalar relativity (X2C), in x2c-TZVPPall with diffuse s, p and d functions (on H, x2c-TZVPall with a diffuse s). Each electronic state is the lowest found in ωB97X-D3(BJ), and the other methods start from it. Open shells are unrestricted, and so is a singlet where that was found to lower it. The main method is ωB97M-V, whose VV10 term is added after convergence, and B2GP-PLYP is a double hybrid. Each species has the spin that is lowest in ωB97M-V, unless all three other functionals put another lower. PBE0, and r²SCAN more so, tend to spread a hole or an extra electron too widely, which makes such ions too stable. An anion counts only if it holds its electron, in ωB97M-V and at its own structure, since the energy of one that doesn't depends on the basis.", "shared_terms": "Every method's value includes the same spin–orbit shift, from two-component X2C with Boettger's screening, in a split-valence basis, with 30% exact and 70% non-collinear Slater exchange, whose spin part is scaled where a transition metal's spin would otherwise change. In tests that scaling itself lowered a state by up to 0.14 eV (2% of an ionisation energy), and which states had it isn't recorded. The shift can also miss much of a degenerate level's lowering, which matters most in small radicals of heavy metals. Adiabatic values and thresholds are for 0 K, with the same unscaled zero-point energies. Vertical ones have none. An affinity is positive where the anion lies below the neutral.", "neutrals_whose_search_was_refined_in_PBE0-D3(BJ)_in_dft": ["Mo(cod)(CO)3", "Mo(CO)3", "cod", "CO"]}, "checks_against_measurements": ["On 24 measured vertical ionisation energies of transition metals' compounds (d⁰ and d¹⁰ halides and oxides, metallocenes and two carbonyls), ωB97M-V is off by a mean of 0.22 eV (2.3%), which passes the limit of 5% that was set beforehand, as do its trends. It had no case like this one, so this counts as unchecked.", "On 23 measured adiabatic ionisation energies of transition metals' compounds (small oxides, carbonyls, Cp compounds and three monofluorides), ωB97M-V is off by a mean of 0.22 eV (2.9%), which passes the limit of 5% that was set beforehand, as do its trends. It had no case like this one, so this counts as unchecked.", "On 36 measured adiabatic electron affinities of transition metals' compounds (mostly oxides and carbonyls, with only two halides), ωB97M-V is off by a mean of 0.20 eV (9.8%), which passes the limit of 12% that was set beforehand, as do its trends. It had no case like this one, so this counts as unchecked.", "On 14 measured vertical detachment energies (two thirds of them of metal halides' closed-shell anions), ωB97M-V is off by a mean of 0.13 eV (2.7%), but that is too few to judge. It gave no value for 1 more. Its mean signed error is -2.0%, and its largest is 0.22 eV. Its differences between related molecules are 17% off, and 5 of the 5 that are clearly not zero have the right sign. The other methods' mean errors are PBE0-D3(BJ) 11.1% on 14, r²SCAN-D4 15.0% on 14, B2GP-PLYP-D3(BJ) 5.4% on 14, CCSD(T) 1.2% on 14.", "On 16 measured thresholds of dissociative ionisation (of halomethanes, three hydrides and three carbonyls), ωB97M-V is off by a mean of 0.25 eV (2.1%), which passes the limit of 3% that was set beforehand, as do its trends. It had no case like this one, so this counts as unchecked.", "Vertical affinities and the other thresholds have no check of their own."], "check_of_the_search": "120 of these molecules, of up to 25 atoms, were drawn at random and calculated again from other starts, with twice the search. Of 63 main-group ones, 59 kept their ionisation energies and adiabatic affinity within 0.05 eV (about 0.5% of an ionisation energy), and in 1 a value changed by over 0.2 eV or only one search found the ion. Of 57 with a transition metal, 54 kept their ionisation energies and adiabatic affinity within 0.05 eV (about 0.5% of an ionisation energy), and in none a value changed by over 0.2 eV or only one search found the ion.", "check_in_a_second_code": "Psi4 1.11 repeated ωB97M-V's single points for 56 small molecules drawn at random, from its own first guess and with no search for the electronic state. Of 99 adiabatic ionisation energies and affinities, 88 agree within 0.02 eV (about 0.2% of an ionisation energy, or 1% of an affinity), and 9 differ by over 0.1 eV. In 8 of those Psi4's total energies are the higher, as they would be if it stopped in a higher state. The median difference is 0.3 meV. ", "doubts": ["Some of these results are doubtful; see the notes after them."], "ionisation": {"vertical_ionisation_energy": {"eV": {"ωB97M-V": 6.91, "PBE0-D3(BJ)": 7.12, "r²SCAN-D4": 7.2, "B2GP-PLYP-D3(BJ)": 7.3}, "agreement": "They agree on its sign, and span 0.39 eV (6% of ωB97M-V's).", "of_which_eV": {"spin–orbit": 0.0}}, "adiabatic_ionisation_energy": {"eV": {"ωB97M-V": 6.59, "PBE0-D3(BJ)": 6.91, "r²SCAN-D4": 7.06, "B2GP-PLYP-D3(BJ)": 7.1}, "agreement": "They agree on its sign, and span 0.51 eV (8% of ωB97M-V's).", "of_which_eV": {"zero-point": -0.02, "spin–orbit": 0.0}}, "the_ion's_relaxation_from_the_neutral's_structure_in_ωB97M-V_eV": -0.3, "the_orbital_that_is_emptied_in_ωB97M-V": {"percent_on": {"Mo 4d": 67, "O 2p": 16, "C 2p": 14}, "rms_radius_Å": 1.8, "without_that_electron_it_is_a": "doublet"}}, "attachment": {"vertical_electron_affinity": {"eV": {"ωB97M-V": 1.06, "PBE0-D3(BJ)": 1.18, "r²SCAN-D4": 1.23, "B2GP-PLYP-D3(BJ)": 1.21}, "agreement": "They agree on its sign, and span 0.17 eV (16% of ωB97M-V's).", "of_which_eV": {"spin–orbit": 0.0}}, "adiabatic_electron_affinity": {"eV": {"ωB97M-V": 1.33, "PBE0-D3(BJ)": 1.44, "r²SCAN-D4": 1.51, "B2GP-PLYP-D3(BJ)": 1.45}, "agreement": "They agree on its sign, and span 0.18 eV (14% of ωB97M-V's).", "of_which_eV": {"zero-point": 0.08, "spin–orbit": 0.0}}, "anion's_vertical_detachment_energy": {"eV": {"ωB97M-V": 1.68, "PBE0-D3(BJ)": 1.76, "r²SCAN-D4": 1.79, "B2GP-PLYP-D3(BJ)": 1.77}, "agreement": "They agree on its sign, and span 0.11 eV (7% of ωB97M-V's).", "of_which_eV": {"spin–orbit": 0.0}}, "the_ion's_relaxation_from_the_neutral's_structure_in_ωB97M-V_eV": -0.19, "the_extra_electron's_orbital_in_the_relaxed_anion_in_ωB97M-V": {"percent_on": {"C 2p": 50, "Mo 4d": 24, "O 2p": 11, "beyond the free atoms' filled and partly filled shells": 5}, "rms_radius_Å": 2.2, "without_that_electron_it_is_a": "singlet"}}, "breaking": {"a_threshold_is": "The least energy that an electron has to bring, for two parts at rest in their lowest forms. An ion can appear later than that, since no barrier or rate of breaking is calculated, and attachment happens only at the molecule's resonances, which aren't calculated either. A negative threshold means that the step gives out energy. To break a bond into neutrals or an ion pair, an electron usually has to excite the molecule first, which can take several eV more than the energy given. Only the breaks that are listed were calculated, and another, such as one within a ligand or the loss of H2 or HX, may need less.", "breaks": [{"parts": [{"species": "Mo(CO)3", "name": "tricarbonylmolybdenum", "spins": {"Mo(CO)3": "singlet", "Mo(CO)3⁺": "doublet", "Mo(CO)3⁻": "doublet"}, "in_ωB97M-V_eV": {"adiabatic ionisation energy": 7.71, "adiabatic electron affinity": 1.08}}, {"species": "cod", "name": "1,5-cyclooctadiene", "spins": {"cod": "singlet", "cod⁺": "doublet"}, "in_ωB97M-V_eV": {"adiabatic ionisation energy": 8.54}, "notes": ["No form of cod⁻ was found that holds its electron and lies less than 1 eV above cod, in ωB97X-D3(BJ) and without zero-point energy."]}], "thresholds": [{"bond dissociation energy at 0 K": "Mo(cod)(CO)3 → Mo(CO)3 + cod", "eV": {"ωB97M-V": 2.3, "PBE0-D3(BJ)": 2.35, "r²SCAN-D4": 2.39, "B2GP-PLYP-D3(BJ)": 2.57}, "agreement": "They agree on its sign, and span 0.27 eV (12% of ωB97M-V's).", "of_which_eV": {"zero-point": -0.05, "spin–orbit": 0.0}}, {"dissociative ionisation": "e⁻ + Mo(cod)(CO)3 → Mo(CO)3⁺ + cod + 2 e⁻", "eV": {"ωB97M-V": 10.02, "PBE0-D3(BJ)": 10.43, "r²SCAN-D4": 10.6, "B2GP-PLYP-D3(BJ)": 10.82}, "agreement": "They agree on its sign, and span 0.80 eV (8% of ωB97M-V's).", "of_which_eV": {"zero-point": -0.07, "spin–orbit": 0.0}, "dissociation_energy_of_Mo(cod)(CO)3⁺_into_these_in_ωB97M-V_eV": 3.43}, {"dissociative ionisation": "e⁻ + Mo(cod)(CO)3 → Mo(CO)3 + cod⁺ + 2 e⁻", "eV": {"ωB97M-V": 10.84, "PBE0-D3(BJ)": 10.69, "r²SCAN-D4": 10.63, "B2GP-PLYP-D3(BJ)": 11.09}, "agreement": "They agree on its sign, and span 0.46 eV (4% of ωB97M-V's).", "of_which_eV": {"zero-point": -0.12, "spin–orbit": 0.0}, "dissociation_energy_of_Mo(cod)(CO)3⁺_into_these_in_ωB97M-V_eV": 4.25}, {"dissociative attachment": "e⁻ + Mo(cod)(CO)3 → Mo(CO)3⁻ + cod", "eV": {"ωB97M-V": 1.23, "PBE0-D3(BJ)": 1.08, "r²SCAN-D4": 1.04, "B2GP-PLYP-D3(BJ)": 1.24}, "agreement": "They agree on its sign, and span 0.20 eV (16% of ωB97M-V's).", "of_which_eV": {"zero-point": -0.06, "spin–orbit": -0.01}, "dissociation_energy_of_Mo(cod)(CO)3⁻_into_these_in_ωB97M-V_eV": 2.56}, {"ion pair": "e⁻ + Mo(cod)(CO)3 → Mo(CO)3⁻ + cod⁺ + e⁻", "eV": {"ωB97M-V": 9.76, "PBE0-D3(BJ)": 9.41, "r²SCAN-D4": 9.28, "B2GP-PLYP-D3(BJ)": 9.76}, "agreement": "They agree on its sign, and span 0.48 eV (5% of ωB97M-V's).", "of_which_eV": {"zero-point": -0.13, "spin–orbit": -0.01}}]}, {"parts": [{"species": "Mo(cod)(CO)2", "name": "dicarbonyl(1,5-cyclooctadiene)molybdenum", "spins": {"Mo(cod)(CO)2": "singlet", "Mo(cod)(CO)2⁺": "doublet", "Mo(cod)(CO)2⁻": "doublet"}, "in_ωB97M-V_eV": {"adiabatic ionisation energy": 6.2, "adiabatic electron affinity": 1.05}}, {"species": "CO", "name": "carbon monoxide", "spins": {"CO": "singlet", "CO⁺": "doublet"}, "in_ωB97M-V_eV": {"adiabatic ionisation energy": 14.21}, "notes": ["No form of CO⁻ was found that holds its electron and lies less than 1 eV above CO, in ωB97X-D3(BJ) and without zero-point energy."]}], "thresholds": [{"bond dissociation energy at 0 K": "Mo(cod)(CO)3 → Mo(cod)(CO)2 + CO", "eV": {"ωB97M-V": 1.82, "PBE0-D3(BJ)": 2.06, "r²SCAN-D4": 2.23, "B2GP-PLYP-D3(BJ)": 2.04}, "agreement": "They agree on its sign, and span 0.41 eV (23% of ωB97M-V's).", "of_which_eV": {"zero-point": -0.1, "spin–orbit": 0.0}}, {"dissociative ionisation": "e⁻ + Mo(cod)(CO)3 → Mo(cod)(CO)2⁺ + CO + 2 e⁻", "eV": {"ωB97M-V": 8.01, "PBE0-D3(BJ)": 8.42, "r²SCAN-D4": 8.66, "B2GP-PLYP-D3(BJ)": 8.6}, "agreement": "They agree on its sign, and span 0.65 eV (8% of ωB97M-V's).", "of_which_eV": {"zero-point": -0.1, "spin–orbit": 0.0}, "dissociation_energy_of_Mo(cod)(CO)3⁺_into_these_in_ωB97M-V_eV": 1.42}, {"dissociative ionisation": "e⁻ + Mo(cod)(CO)3 → Mo(cod)(CO)2 + CO⁺ + 2 e⁻", "eV": {"ωB97M-V": 16.03, "PBE0-D3(BJ)": 16.03, "r²SCAN-D4": 16.06, "B2GP-PLYP-D3(BJ)": 16.06}, "agreement": "They agree on its sign, and span 0.03 eV (0% of ωB97M-V's).", "of_which_eV": {"zero-point": -0.09, "spin–orbit": 0.0}, "dissociation_energy_of_Mo(cod)(CO)3⁺_into_these_in_ωB97M-V_eV": 9.44}, {"dissociative attachment": "e⁻ + Mo(cod)(CO)3 → Mo(cod)(CO)2⁻ + CO", "eV": {"ωB97M-V": 0.77, "PBE0-D3(BJ)": 0.93, "r²SCAN-D4": 1.02, "B2GP-PLYP-D3(BJ)": 0.96}, "agreement": "They agree on its sign, and span 0.25 eV (32% of ωB97M-V's).", "of_which_eV": {"zero-point": -0.2, "spin–orbit": 0.0}, "dissociation_energy_of_Mo(cod)(CO)3⁻_into_these_in_ωB97M-V_eV": 2.09}, {"ion pair": "e⁻ + Mo(cod)(CO)3 → Mo(cod)(CO)2⁻ + CO⁺ + e⁻", "eV": {"ωB97M-V": 14.98, "PBE0-D3(BJ)": 14.91, "r²SCAN-D4": 14.86, "B2GP-PLYP-D3(BJ)": 14.98}, "agreement": "They agree on its sign, and span 0.12 eV (1% of ωB97M-V's).", "of_which_eV": {"zero-point": -0.2, "spin–orbit": 0.0}}]}], "notes": ["In ωB97M-V the lowest dissociative ionisation here is e⁻ + Mo(cod)(CO)3 → Mo(cod)(CO)2⁺ + CO + 2 e⁻, at 8.01 eV. It's the lowest in the other methods too.", "In ωB97M-V the lowest dissociative attachment here is e⁻ + Mo(cod)(CO)3 → Mo(cod)(CO)2⁻ + CO, at 0.77 eV. It's the lowest in the other methods too."]}, "structures": [{"species": "Mo(cod)(CO)3", "spin": "singlet", "in_ωB97X-D3(BJ)": {"parts": [{"part": "Mo", "count": 1, "Hirshfeld_charge_e": 0.31}, {"part": "cod", "count": 1, "distances_Å": {"Mo–C": [2.345, 2.363, 2.421, 2.435]}, "Hirshfeld_charge_e": 0.09}, {"part": "CO", "count": 2, "distances_Å": {"Mo–C": 1.988}, "Hirshfeld_charge_e": -0.13}, {"part": "CO", "count": 1, "distances_Å": {"Mo–C": 1.929}, "Hirshfeld_charge_e": -0.14}], "angles_degrees": {"C–Mo–C": [86, 88, 91], "C–Mo–cod": [96, 134, 135]}, "zero_point_energy_eV": 5.708, "atoms_Å": "Mo 0.000 0.000 0.000; C -0.590 2.438 1.760; C 0.662 2.970 1.040; C 1.157 2.059 -0.073; C 2.150 1.111 0.069; C 2.853 0.772 1.362; C 1.941 0.706 2.605; C 0.532 0.182 2.369; C -0.572 0.953 2.065; H -0.765 3.010 2.690; H -1.475 2.639 1.130; H 1.471 3.155 1.760; H 0.421 3.952 0.605; H 0.920 2.377 -1.096; H 2.642 0.750 -0.840; H 3.660 1.507 1.539; H 3.354 -0.198 1.229; H 2.424 0.051 3.346; H 1.874 1.693 3.084; H 0.328 -0.819 2.758; H -1.555 0.519 2.281; C 0.096 -0.307 -1.962; O 0.181 -0.514 -3.092; C 1.215 -1.482 0.217; O 1.943 -2.372 0.348; C -1.460 -1.338 0.160; O -2.277 -2.143 0.263"}}, {"species": "Mo(cod)(CO)3⁺", "spin": "doublet", "⟨S²⟩_in_ωB97M-V": 0.75, "spins_relaxed": ["doublet", "quartet"], "starts_relaxed": {"by the learned potential": 52, "by DFT": 5}, "in_ωB97X-D3(BJ)": {"parts": [{"part": "Mo", "count": 1, "Hirshfeld_charge_e": 0.38, "Hirshfeld_spin": 0.71}, {"part": "cod", "count": 1, "distances_Å": {"Mo–C": [2.271, 2.367, 2.455, 2.485]}, "Hirshfeld_charge_e": 0.49, "Hirshfeld_spin": 0.08}, {"part": "CO", "count": 2, "distances_Å": {"Mo–C": 2.085}, "Hirshfeld_charge_e": 0.08, "Hirshfeld_spin": 0.1}, {"part": "CO", "count": 1, "distances_Å": {"Mo–C": 1.966}, "Hirshfeld_charge_e": -0.04, "Hirshfeld_spin": 0.01}], "angles_degrees": {"C–Mo–C": [86, 87, 92], "C–Mo–cod": [100, 134, 138]}, "zero_point_energy_eV": 5.686, "atoms_Å": "Mo 0.000 0.000 0.000; C -0.247 1.984 1.565; C 1.092 2.569 1.098; C 1.580 1.760 -0.098; C 2.394 0.656 -0.132; C 3.074 -0.023 1.028; C 2.314 0.041 2.357; C 0.823 -0.272 2.297; C -0.233 0.608 2.176; H -0.834 2.681 2.184; H -0.928 1.912 0.641; H 1.821 2.622 1.914; H 0.924 3.602 0.763; H 1.346 2.211 -1.072; H 2.743 0.343 -1.123; H 4.073 0.431 1.150; H 3.262 -1.072 0.754; H 2.766 -0.690 3.043; H 2.455 1.017 2.838; H 0.543 -1.253 2.693; H -1.211 0.264 2.530; C -0.344 0.127 -2.053; O -0.527 0.163 -3.169; C 0.886 -1.717 -0.365; O 1.427 -2.706 -0.549; C -1.868 -0.904 0.127; O -2.881 -1.405 0.182"}}, {"species": "Mo(cod)(CO)3⁻", "spin": "doublet", "⟨S²⟩_in_ωB97M-V": 0.76, "spins_relaxed": ["doublet", "quartet"], "starts_relaxed": {"by the learned potential": 28, "by DFT": 4}, "in_ωB97X-D3(BJ)": {"parts": [{"part": "Mo", "count": 1, "Hirshfeld_charge_e": 0.26, "Hirshfeld_spin": 0.32}, {"part": "cod", "count": 1, "distances_Å": {"Mo–C": [2.284, 2.3, 2.33, 2.336]}, "Hirshfeld_charge_e": -0.51, "Hirshfeld_spin": 0.34}, {"part": "CO", "count": 2, "distances_Å": {"Mo–C": 1.983}, "Hirshfeld_charge_e": -0.27, "Hirshfeld_spin": 0.19}, {"part": "CO", "count": 1, "distances_Å": {"Mo–C": 1.943}, "Hirshfeld_charge_e": -0.22, "Hirshfeld_spin": -0.03}], "angles_degrees": {"C–Mo–C": [90, 92, 94], "C–Mo–cod": [99, 133, 134]}, "zero_point_energy_eV": 5.627, "atoms_Å": "Mo 0.000 0.000 0.000; C -0.621 2.529 1.800; C 0.563 3.041 0.961; C 1.000 2.067 -0.133; C 2.039 1.128 0.059; C 2.762 0.928 1.377; C 1.827 0.800 2.597; C 0.451 0.218 2.282; C -0.666 1.015 1.935; H -0.617 3.015 2.801; H -1.559 2.843 1.313; H 1.421 3.276 1.613; H 0.283 4.000 0.491; H 0.860 2.428 -1.158; H 2.624 0.842 -0.823; H 3.494 1.747 1.547; H 3.358 0.004 1.292; H 2.316 0.160 3.350; H 1.702 1.782 3.086; H 0.231 -0.736 2.771; H -1.650 0.628 2.227; C -0.014 -0.166 -1.976; O 0.009 -0.272 -3.138; C 1.247 -1.469 0.248; O 2.013 -2.331 0.420; C -1.562 -1.213 0.129; O -2.462 -1.951 0.216"}}], "notes_on_the_results": {"doubts": ["ωB97M-V lies 0.41 eV outside the other functionals' range for e⁻ + Mo(cod)(CO)3 → Mo(CO)3⁺ + cod + 2 e⁻ (and over 0.3 eV for the adiabatic ionisation energy and 1 more threshold), so the main value is unsure. In smaller compounds of transition metals where it did so, CCSD(T) usually lay towards the others."]}, "run_times": ["ωB97X-D3(BJ) relaxations of a neutral species, with its vibrations, and its single points in four functionals and with spin–orbit coupling, and its ions at that structure, its Hartree–Fock orbitals and its dipole in small fields, in PySCF, 2 runs (25 to 27 atoms): 3,542 to 3,560 s each on 16 vCPUs (AMD EPYC).", "search over the ions' shapes, conformers and spins, with the learned potential OrbMol-v2, 4 runs (7 to 27 atoms): 32 to 321 s each on 4 vCPUs (AMD EPYC, Intel Xeon).", "ωB97X-D3(BJ) relaxations of a cation, with its vibrations, and its single points in four functionals and with spin–orbit coupling, in PySCF, 3 runs (25 to 27 atoms): 2,287 to 5,581 s each on 16 vCPUs (AMD EPYC, Intel Xeon).", "ωB97X-D3(BJ) relaxations of an anion, with its vibrations, and its single points in four functionals and with spin–orbit coupling, in PySCF, 2 runs (25 to 27 atoms): 3,291 to 6,651 s each on 16 vCPUs (AMD EPYC).", "ωB97X-D3(BJ) relaxations of a neutral species, with its vibrations, and its single points in four functionals and with spin–orbit coupling, and its ions at that structure, its Hartree–Fock orbitals and its dipole in small fields, in PySCF, 2 runs (7 to 20 atoms): 567 to 596 s each on 8 vCPUs (AMD EPYC, Intel Xeon).", "ωB97X-D3(BJ) relaxations of a cation, with its vibrations, and its single points in four functionals and with spin–orbit coupling, in PySCF, 2 runs (7 to 20 atoms): 955 to 1,053 s each on 8 vCPUs (AMD EPYC, Intel Xeon).", "ωB97X-D3(BJ) relaxations of an anion, with its vibrations, and its single points in four functionals and with spin–orbit coupling, in PySCF (7 atoms): 1,132 s on 8 vCPUs (AMD EPYC).", "ωB97X-D3(BJ) relaxations of an anion, in PySCF (20 atoms): 167 s on 8 vCPUs (AMD EPYC).", "search over shapes, conformers and spins, with the learned potential OrbMol-v2 (25 atoms): 241 s on 4 vCPUs (AMD EPYC).", "ωB97X-D3(BJ) relaxations of a neutral species, with its vibrations, and its single points in four functionals and with spin–orbit coupling, and its ions at that structure, its Hartree–Fock orbitals and its dipole in small fields, in PySCF (2 atoms): 21 s on 4 vCPUs (AMD EPYC).", "ωB97X-D3(BJ) relaxations of a cation, with its vibrations, and its single points in four functionals and with spin–orbit coupling, in PySCF (2 atoms): 26 s on 4 vCPUs (AMD EPYC).", "ωB97X-D3(BJ) relaxations of an anion, in PySCF (2 atoms): 14 s on 4 vCPUs (AMD EPYC)."]}